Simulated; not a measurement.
{"material": "amorphous Ge₂₅Te₇₅", "nominal_atomic_percent": {"Ge": 25.0, "Te": 75.0}, "how_its_cells_were_made": "A learned potential (a NEP) cooled 6 melts of about 100 atoms (starting temperature 1200 K) at 0.7 K/ps, under 0.3 GPa, and another, PET-MAD, annealed them. VASP, in r²SCAN+rVV10 without spin, then relaxed each glass's atoms and volume at 0 K. The melts were cooled under a load, which was chosen to bring six trial glasses near their measured densities. So fast a quench leaves more disorder than a real glass has, and the composition may really crystallise or unmix.", "cell": "Number 2 of 6. One cell's values scatter about the glass's.", "atoms_in_the_cell": {"Ge": 25, "Te": 75}, "structure": {"method": "A learned potential's quench, last relaxed in r²SCAN+rVV10 by our DFT code.", "cubic_cell_side_angstrom": 15.119, "positions_angstrom": {"Ge": [[12.78, 11.96, 8.7], [1.56, 2.05, 3.15], [9.09, 3.36, 8.62], [8.84, 6.6, 5.45], [3.37, 9.95, 2.36], [10.47, 13.65, 6.18], [10.43, 7.71, 3.72], [9.45, 7.19, 8.87], [4.63, 7.06, 3.77], [0.66, 12.71, 1.62], [0.74, 9.85, 14.4], [4.99, 9.7, 11.47], [5.8, 8.94, 13.92], [7.89, 0.17, 12.82], [14.8, 3.54, 13.93], [7.34, 9.18, 2.5], [12.05, 0.68, 12.85], [9.76, 2.65, 6.37], [13.82, 9.49, 2.64], [6.03, 12.25, 14.55], [2.03, 5.89, 6.47], [8.0, 2.91, 2.99], [4.93, 13.4, 11.16], [3.59, 6.67, 9.96], [0.85, 1.73, 10.61]], "Te": [[6.1, 6.55, 12.73], [0.76, 9.14, 11.91], [15.02, 4.5, 5.7], [11.04, 2.95, 13.73], [8.39, 12.04, 13.15], [5.17, 8.47, 9.01], [6.45, 14.29, 6.66], [2.4, 7.94, 4.86], [6.63, 8.25, 5.08], [15.03, 9.43, 6.64], [10.19, 12.39, 8.48], [14.12, 14.77, 1.5], [0.06, 7.97, 0.96], [11.08, 10.04, 11.26], [10.51, 2.22, 2.77], [13.2, 9.37, 8.76], [4.65, 4.47, 3.83], [8.24, 1.14, 9.65], [14.03, 13.37, 6.9], [9.09, 5.7, 0.25], [11.57, 0.84, 6.67], [8.31, 13.49, 4.78], [6.3, 1.79, 1.35], [11.72, 5.96, 8.43], [11.85, 10.88, 1.51], [7.01, 11.81, 10.59], [12.05, 6.3, 12.77], [1.24, 6.44, 8.89], [3.28, 7.48, 12.48], [3.1, 12.24, 6.89], [2.63, 1.28, 0.91], [12.97, 7.88, 4.52], [14.06, 2.43, 9.0], [12.94, 3.34, 0.59], [6.14, 3.99, 14.57], [7.48, 5.45, 8.45], [3.01, 11.65, 11.45], [8.87, 0.4, 0.27], [7.33, 2.36, 5.47], [14.13, 11.77, 14.77], [13.33, 12.94, 11.04], [4.46, 7.75, 1.22], [12.4, 12.46, 4.87], [2.64, 3.31, 11.77], [7.34, 13.23, 1.52], [11.02, 4.0, 10.2], [9.44, 8.89, 6.97], [11.37, 6.76, 1.5], [12.23, 8.9, 13.57], [0.84, 2.19, 6.96], [4.65, 4.24, 10.12], [4.18, 4.38, 6.56], [14.87, 0.99, 12.96], [4.62, 0.29, 9.45], [5.7, 11.27, 3.1], [14.59, 0.67, 3.97], [8.98, 8.17, 11.23], [11.1, 4.15, 4.7], [1.94, 4.14, 0.04], [0.33, 11.23, 3.77], [1.57, 10.69, 8.56], [11.25, 14.02, 14.6], [14.54, 5.32, 12.03], [3.14, 14.21, 2.84], [5.27, 14.66, 13.47], [2.82, 11.37, 0.1], [9.74, 10.29, 3.5], [8.36, 9.54, 14.48], [0.8, 4.53, 2.61], [3.49, 1.12, 4.75], [1.91, 14.86, 9.21], [7.7, 5.5, 2.62], [11.16, 14.74, 10.57], [7.51, 2.74, 12.23], [5.78, 11.68, 7.5]]}}, "density": {"method": "The volume that VASP's r²SCAN+rVV10 gave after the learned potential's quench.", "known_error": "It was about 4% under the measured density in 32 chalcogenide glasses and films.", "g_per_cm3": 5.47}, "thermal_conductivity": {"method": "Calculated by the harmonic theory of Allen and Feldman, in r²SCAN+rVV10 without spin, by our plane-wave PAW DFT code. That relaxed the cell's atoms again at its volume, to 0.003 eV/Å, and found its force constants by perturbation theory, at 300 eV and Γ. They were interpolated to 4×4×4 wavevectors. The long-ranged forces of the Born charges are left out in this cell, where the filled and empty levels at that k-point, which may be a defect's, lie within 0.5 eV, and the levels there are smeared by 0.05 eV. A mode's diffusivity sums its couplings to the others by the heat flux, and we gave that sum's delta function a Gaussian's standard deviation of 0.27 meV, which is four spacings of the lower half of the modes. The modes have Bose–Einstein statistics, and the structure is frozen at every temperature. Anharmonicity, the long free paths of sound waves, any electrons' heat and a film's interfaces are left out.", "known_error": "It usually reads low, and it failed its check on changes. For about 35 chalcogenide glasses and films at room temperature, it gave a median of about 0.75 of the measured value, and 0.6 to 1.15 for eight in ten. Most bulk selenides read about 0.7, as did Ge₂Sb₂Te₅, the best-measured film, while one laboratory's films and two Te-rich glasses mostly read high. It followed the changes among bulk Ge–Ga–Se glasses, but among like tellurides it did worse than assuming none. Other temperatures are unchecked, and many such glasses soften or crystallise below 600 K.", "at_300_k_w_per_m_k": 0.123, "along_x_y_and_z_at_300_k_w_per_m_k": [0.114, 0.124, 0.131], "by_temperature_w_per_m_k": {"100 K": 0.117, "150 K": 0.121, "200 K": 0.122, "250 K": 0.123, "300 K": 0.123, "400 K": 0.123, "500 K": 0.124, "600 K": 0.124}}, "run_times": ["r²SCAN+rVV10 relaxation, perturbation theory and Allen–Feldman sums in our DFT code (100 atoms): 3,065 s on 16 vCPUs (AMD EPYC)."]}